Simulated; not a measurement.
{"formula": "SmBr3", "space_group": "Cmcm", "property": "effective masses", "method": {"name": "r²SCAN+rVV10 without spin–orbit coupling or phonons, as the bare bands' conductivity masses, averaged over each edge's carriers at 300 K", "program": "Our DFT code and BoltzTraP2 26.3.1", "known_error": "We have no test with 4f electrons in the core, and in our tests against HSE06 with spin–orbit coupling, r²SCAN's mean masses were 8% off for the electrons of 12 semiconductors and 13% off for the holes of nine, which were mostly too light."}, "notes": ["The layers lie in the ac plane.", "A carrier's mass is the harmonic mean over directions.", "The distance to the next band is the least at one k-point, among the states within 0.1 eV of the edge.", "Real 4f levels, which are left out, can lie within the gap, and then take the place of a band edge.", "Coordinates of k are in the reciprocal axes of the conventional cell.", "The remaining notes are on the crystal's structure and ground state.", "Only estimates put some other structures of this formula higher, so one may still be lower. They rest partly on a stored DFT result in VASP's r²SCAN+rVV10, shifted by a fit to the scale of our DFT code's r²SCAN+rVV10, and partly on a structure that a learned potential relaxed, and DFT didn't.", "Sm is calculated as trivalent, with its 4f electrons held in the core, so their moment and levels are left out. Its PAW file is pslibrary's, regenerated with an added f projector that was set by agreement with VASP.", "Sm's empty 4f level may really lie below the conduction band, and narrow the gap.", "The gap in r²SCAN+rVV10 is usually too narrow, unless a real 4f level lies inside it."], "structure": {"cell": {"a": 4.03, "b": 12.712, "c": 9.103}, "sites": [["Sm", "4c", 0, 0.2428, 0.25], ["Br", "4c", 0, 0.582, 0.25], ["Br", "8f", 0, 0.1458, 0.5657]], "relaxed_in": "r²SCAN+rVV10", "starting_structure": "a calculated one from the Materials Project"}, "values": {"electron_mass_mₑ": 1.1, "electron_masses_by_direction_mₑ": {"along a": 0.86, "along b": 1.4, "along c": 1.4}, "electron_mass_within_layers_mₑ": 1.1, "electron_density_of_states_mass_mₑ": 1.2, "effective_density_of_conduction_states_at_300_K_per_cm3": 3.4e+19, "conduction_bottom_at": "zone-boundary point k = (0, 1, 0)", "distance_to_the_next_conduction_band_eV": 0.18, "hole_mass_mₑ": 0.99, "hole_masses_by_direction_mₑ": {"along c": 0.42, "along b": 2.7, "along a": 3.9}, "hole_mass_within_layers_mₑ": 0.76, "hole_density_of_states_mass_mₑ": 1.7, "effective_density_of_valence_states_at_300_K_per_cm3": 5.4e+19, "valence_top_at": "Γ", "distance_to_the_next_valence_band_eV": 0.22}, "ground_state": {"method": "r²SCAN+rVV10", "program": "our DFT code", "energy_above_hull_meV_per_atom": 0, "magnetic_order_without_4f_moments": "none"}, "run_times": {"this_property": ["Our DFT code, r²SCAN+rVV10 single point with band energies, 2 runs (8 atoms, 40 k-points): 10 s (bands at 52 k-points) and 11 s (bands at 57 k-points) on 4 vCPUs (AMD EPYC).", "Our DFT code, r²SCAN+rVV10 single point with band energies, 4 runs (8 atoms, 40 k-points): from 7 s (bands at 320 k-points) to 9 s (bands at 248 k-points) on 16 vCPUs (AMD EPYC), summing to 32 s.", "BoltzTraP2, band interpolation and Boltzmann transport (8 atoms, 5 bands, 517 irreducible k-points): 23 s on 4 vCPUs (AMD EPYC).", "Together these used 11 vCPU-minutes."]}}